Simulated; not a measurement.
{"series": "the reactions of one O vacancy (at O128, a vacancy of O) in a stack of Al₂O₃ on cation-terminated In₀.₅Ga₀.₅As(001), by the reagent", "what_changes": "the reagent", "about": "These values are gathered from the members' own records, and the series may have further members that aren't given here. A pair of members is compared in the methods that have both. The methods disagree on it if two put it in opposite orders, each by more than any stated margin, and it's otherwise too close to tell if one is within that margin. Signs are counted likewise. A percentage is null where the mean size is within the margin. Agreement between methods doesn't show that they're right.", "quantities": [{"quantity": "the barrier from the start, in eV", "methods_and_checks": [{"for": ["H that leaves"], "about": "Plane-wave PAW DFT, with waves that fade out about a cutoff of 510 eV and end at 561, the one k-point (¼, ¼, ¼) and 0.01 eV of Gaussian smearing. A learned potential proposed each route, and r²SCAN and HSE06 each relaxed its ends and its elastic band, unless a member's note says otherwise. The other hybrids are single points on HSE06's path, and the other functionals on r²SCAN's. Each member has its own lowest route, so the partner atoms can differ, as well as what the series changes. A route has a start and an end. Each is this route's own local minimum, with the reactants or the products side by side, and their lowest form can lie well under it. Against 10 measured activation energies of H₂'s reaction with dangling bonds and of the H's loss, with zero-point terms, HSE06 was 0.35 eV off on average (16% of their size). That missed our marks, but beat predicting no change between like cases. The others' mean misses were: HISS 0.36 eV (17%), r²SCAN 0.39 eV (18%). At the Si and Ge of a channel, its barriers counted from H₂ in the gas were on average 0.33 eV too low (21%), and its energies to free an H atom 0.48 eV too high (18%). Some of the measured barriers count from H₂ dissolved in the oxide, which could move that first error by 0.1 eV (6%) either way. Those are all in Si, SiGe, SiC or SiO₂, and no other material's, passivant's or step's energy was checked. On Al₂O₃ on cation-terminated In₀.₅Ga₀.₅As(001): The disorder of so small a cell leaves a built-in field of about 0.5 V/nm in the film, in HSE06, which shifts its levels with depth."}, {"for": ["H₂"], "about": "Plane-wave PAW DFT, with waves that fade out about a cutoff of 510 eV and end at 561, the one k-point (¼, ¼, ¼) and 0.01 eV of Gaussian smearing. A learned potential proposed each route, and r²SCAN and HSE06 each relaxed its ends and its elastic band, unless a member's note says otherwise. The other hybrids are single points on HSE06's path, and the other functionals on r²SCAN's. Each member has its own lowest route, so the partner atoms can differ, as well as what the series changes. A route has a start and an end. Each is this route's own local minimum, with the reactants or the products side by side, and their lowest form can lie well under it. A site alone was relaxed once from the clean stack's structure, with no search for lower forms. Against 10 measured activation energies of H₂'s reaction with dangling bonds and of the H's loss, with zero-point terms, HSE06 was 0.35 eV off on average (16% of their size). That missed our marks, but beat predicting no change between like cases. The others' mean misses were: HISS 0.36 eV (17%), r²SCAN 0.39 eV (18%). At the Si and Ge of a channel, its barriers counted from H₂ in the gas were on average 0.33 eV too low (21%), and its energies to free an H atom 0.48 eV too high (18%). Some of the measured barriers count from H₂ dissolved in the oxide, which could move that first error by 0.1 eV (6%) either way. Those are all in Si, SiGe, SiC or SiO₂, and no other material's, passivant's or step's energy was checked. On Al₂O₃ on cation-terminated In₀.₅Ga₀.₅As(001): The disorder of so small a cell leaves a built-in field of about 0.5 V/nm in the film, in HSE06, which shifts its levels with depth."}], "members": [{"member": "H that leaves", "note": "The step is H in the O vacancy → the vacancy + H on a nearby anion, in a cell of charge +1. In r²SCAN another route's end, with the products placed otherwise, lies 0.37 eV under this one's, so the barrier from there is that much higher. The two paths differ in whether Al220–O228 changes, so some of the functionals' spread may come from that.", "HSE06": 1.92, "HISS": 2.05, "r²SCAN": 1.92}, {"member": "H₂", "note": "The step is the O vacancy + H₂ → 2 H on its cations. In r²SCAN another route's end, with the products placed otherwise, lies 0.17 eV under this one's, so the barrier from there is that much higher.", "HSE06": 0.75, "HISS": 0.81, "r²SCAN": 0.68, "r²SCAN+rVV10": 0.68, "RPBE": 0.75}], "agreement": {"margin": 0.05, "all methods": {"on_each_member's_sign": {"agree": 2, "disagree": 0}, "on_each_pair's_order": {"agree": 1, "disagree": 0}}, "HISS against HSE06": {"on_each_member's_sign": {"agree": 2, "disagree": 0}, "on_each_pair's_order": {"agree": 1, "disagree": 0}, "mean_difference": 0.095, "mean_absolute_difference_as_percent_of_the_mean_size": 7.1, "mean_absolute_difference_in_changes_between_members_as_percent_of_their_mean_size": 6.0}, "r²SCAN against HSE06": {"on_each_member's_sign": {"agree": 2, "disagree": 0}, "on_each_pair's_order": {"agree": 1, "disagree": 0}, "mean_difference": -0.035, "mean_absolute_difference_as_percent_of_the_mean_size": 2.6, "mean_absolute_difference_in_changes_between_members_as_percent_of_their_mean_size": 6.0}}}, {"quantity": "the reverse barrier, in eV", "methods_and_checks": [{"for": ["H that leaves"], "about": "Plane-wave PAW DFT, with waves that fade out about a cutoff of 510 eV and end at 561, the one k-point (¼, ¼, ¼) and 0.01 eV of Gaussian smearing. A learned potential proposed each route, and r²SCAN and HSE06 each relaxed its ends and its elastic band, unless a member's note says otherwise. The other hybrids are single points on HSE06's path, and the other functionals on r²SCAN's. Each member has its own lowest route, so the partner atoms can differ, as well as what the series changes. A route has a start and an end. Each is this route's own local minimum, with the reactants or the products side by side, and their lowest form can lie well under it. Against 10 measured activation energies of H₂'s reaction with dangling bonds and of the H's loss, with zero-point terms, HSE06 was 0.35 eV off on average (16% of their size). That missed our marks, but beat predicting no change between like cases. The others' mean misses were: HISS 0.36 eV (17%), r²SCAN 0.39 eV (18%). At the Si and Ge of a channel, its barriers counted from H₂ in the gas were on average 0.33 eV too low (21%), and its energies to free an H atom 0.48 eV too high (18%). Some of the measured barriers count from H₂ dissolved in the oxide, which could move that first error by 0.1 eV (6%) either way. Those are all in Si, SiGe, SiC or SiO₂, and no other material's, passivant's or step's energy was checked. On Al₂O₃ on cation-terminated In₀.₅Ga₀.₅As(001): The disorder of so small a cell leaves a built-in field of about 0.5 V/nm in the film, in HSE06, which shifts its levels with depth."}, {"for": ["H₂"], "about": "Plane-wave PAW DFT, with waves that fade out about a cutoff of 510 eV and end at 561, the one k-point (¼, ¼, ¼) and 0.01 eV of Gaussian smearing. A learned potential proposed each route, and r²SCAN and HSE06 each relaxed its ends and its elastic band, unless a member's note says otherwise. The other hybrids are single points on HSE06's path, and the other functionals on r²SCAN's. Each member has its own lowest route, so the partner atoms can differ, as well as what the series changes. A route has a start and an end. Each is this route's own local minimum, with the reactants or the products side by side, and their lowest form can lie well under it. A site alone was relaxed once from the clean stack's structure, with no search for lower forms. Against 10 measured activation energies of H₂'s reaction with dangling bonds and of the H's loss, with zero-point terms, HSE06 was 0.35 eV off on average (16% of their size). That missed our marks, but beat predicting no change between like cases. The others' mean misses were: HISS 0.36 eV (17%), r²SCAN 0.39 eV (18%). At the Si and Ge of a channel, its barriers counted from H₂ in the gas were on average 0.33 eV too low (21%), and its energies to free an H atom 0.48 eV too high (18%). Some of the measured barriers count from H₂ dissolved in the oxide, which could move that first error by 0.1 eV (6%) either way. Those are all in Si, SiGe, SiC or SiO₂, and no other material's, passivant's or step's energy was checked. On Al₂O₃ on cation-terminated In₀.₅Ga₀.₅As(001): The disorder of so small a cell leaves a built-in field of about 0.5 V/nm in the film, in HSE06, which shifts its levels with depth."}], "members": [{"member": "H that leaves", "note": "The step is H in the O vacancy → the vacancy + H on a nearby anion, in a cell of charge +1. In r²SCAN another route's end, with the products placed otherwise, lies 0.37 eV under this one's, so the barrier from there is that much higher. The two paths differ in whether Al220–O228 changes, so some of the functionals' spread may come from that.", "HSE06": 0.78, "HISS": 0.92, "r²SCAN": 0.65}, {"member": "H₂", "note": "The step is the O vacancy + H₂ → 2 H on its cations. In r²SCAN another route's end, with the products placed otherwise, lies 0.17 eV under this one's, so the barrier from there is that much higher.", "HSE06": 0.94, "HISS": 1.11, "r²SCAN": 0.89, "r²SCAN+rVV10": 0.88, "RPBE": 0.76}], "agreement": {"margin": 0.05, "all methods": {"on_each_member's_sign": {"agree": 2, "disagree": 0}, "on_each_pair's_order": {"agree": 1, "disagree": 0}}, "HISS against HSE06": {"on_each_member's_sign": {"agree": 2, "disagree": 0}, "on_each_pair's_order": {"agree": 1, "disagree": 0}, "mean_difference": 0.155, "mean_absolute_difference_as_percent_of_the_mean_size": 18.0, "mean_absolute_difference_in_changes_between_members_as_percent_of_their_mean_size": 18.8}, "r²SCAN against HSE06": {"on_each_member's_sign": {"agree": 2, "disagree": 0}, "on_each_pair's_order": {"agree": 1, "disagree": 0}, "mean_difference": -0.09, "mean_absolute_difference_as_percent_of_the_mean_size": 10.5, "mean_absolute_difference_in_changes_between_members_as_percent_of_their_mean_size": 50.0}}}, {"quantity": "the reaction energy, in eV", "methods_and_checks": [{"for": ["H that leaves"], "about": "Plane-wave PAW DFT, with waves that fade out about a cutoff of 510 eV and end at 561, the one k-point (¼, ¼, ¼) and 0.01 eV of Gaussian smearing. A learned potential proposed each route, and r²SCAN and HSE06 each relaxed its ends and its elastic band, unless a member's note says otherwise. The other hybrids are single points on HSE06's path, and the other functionals on r²SCAN's. Each member has its own lowest route, so the partner atoms can differ, as well as what the series changes. A route has a start and an end. Each is this route's own local minimum, with the reactants or the products side by side, and their lowest form can lie well under it. Against 10 measured activation energies of H₂'s reaction with dangling bonds and of the H's loss, with zero-point terms, HSE06 was 0.35 eV off on average (16% of their size). That missed our marks, but beat predicting no change between like cases. The others' mean misses were: HISS 0.36 eV (17%), r²SCAN 0.39 eV (18%). At the Si and Ge of a channel, its barriers counted from H₂ in the gas were on average 0.33 eV too low (21%), and its energies to free an H atom 0.48 eV too high (18%). Some of the measured barriers count from H₂ dissolved in the oxide, which could move that first error by 0.1 eV (6%) either way. Those are all in Si, SiGe, SiC or SiO₂, and no other material's, passivant's or step's energy was checked. On Al₂O₃ on cation-terminated In₀.₅Ga₀.₅As(001): The disorder of so small a cell leaves a built-in field of about 0.5 V/nm in the film, in HSE06, which shifts its levels with depth."}, {"for": ["H₂"], "about": "Plane-wave PAW DFT, with waves that fade out about a cutoff of 510 eV and end at 561, the one k-point (¼, ¼, ¼) and 0.01 eV of Gaussian smearing. A learned potential proposed each route, and r²SCAN and HSE06 each relaxed its ends and its elastic band, unless a member's note says otherwise. The other hybrids are single points on HSE06's path, and the other functionals on r²SCAN's. Each member has its own lowest route, so the partner atoms can differ, as well as what the series changes. A route has a start and an end. Each is this route's own local minimum, with the reactants or the products side by side, and their lowest form can lie well under it. A site alone was relaxed once from the clean stack's structure, with no search for lower forms. Against 10 measured activation energies of H₂'s reaction with dangling bonds and of the H's loss, with zero-point terms, HSE06 was 0.35 eV off on average (16% of their size). That missed our marks, but beat predicting no change between like cases. The others' mean misses were: HISS 0.36 eV (17%), r²SCAN 0.39 eV (18%). At the Si and Ge of a channel, its barriers counted from H₂ in the gas were on average 0.33 eV too low (21%), and its energies to free an H atom 0.48 eV too high (18%). Some of the measured barriers count from H₂ dissolved in the oxide, which could move that first error by 0.1 eV (6%) either way. Those are all in Si, SiGe, SiC or SiO₂, and no other material's, passivant's or step's energy was checked. On Al₂O₃ on cation-terminated In₀.₅Ga₀.₅As(001): The disorder of so small a cell leaves a built-in field of about 0.5 V/nm in the film, in HSE06, which shifts its levels with depth."}], "members": [{"member": "H that leaves", "note": "The step is H in the O vacancy → the vacancy + H on a nearby anion, in a cell of charge +1. In r²SCAN another route's end, with the products placed otherwise, lies 0.37 eV under this one's, so the barrier from there is that much higher. The two paths differ in whether Al220–O228 changes, so some of the functionals' spread may come from that.", "HSE06": 1.14, "HISS": 1.12, "r²SCAN": 1.27}, {"member": "H₂", "note": "The step is the O vacancy + H₂ → 2 H on its cations. In r²SCAN another route's end, with the products placed otherwise, lies 0.17 eV under this one's, so the barrier from there is that much higher.", "HSE06": -0.19, "HISS": -0.29, "r²SCAN": -0.22, "r²SCAN+rVV10": -0.21, "RPBE": -0.01}], "agreement": {"margin": 0.05, "all methods": {"on_each_member's_sign": {"agree": 1, "disagree": 0, "too_close_to_tell": 1}, "on_each_pair's_order": {"agree": 1, "disagree": 0}}, "HISS against HSE06": {"on_each_member's_sign": {"agree": 2, "disagree": 0}, "on_each_pair's_order": {"agree": 1, "disagree": 0}, "mean_difference": -0.06, "mean_absolute_difference_as_percent_of_the_mean_size": 9.0, "mean_absolute_difference_in_changes_between_members_as_percent_of_their_mean_size": 6.0}, "r²SCAN against HSE06": {"on_each_member's_sign": {"agree": 2, "disagree": 0}, "on_each_pair's_order": {"agree": 1, "disagree": 0}, "mean_difference": 0.05, "mean_absolute_difference_as_percent_of_the_mean_size": 12.0, "mean_absolute_difference_in_changes_between_members_as_percent_of_their_mean_size": 12.0}}}]}